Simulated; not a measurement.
{"formula": "RbAuH3", "space_group": "I4/mmm", "property": "relaxed structure and formation energy", "method": {"name": "r²SCAN", "program": "dft", "known_error": "On compounds other than oxides and halides in our tests, it missed measured formation enthalpies by 0.06 eV per atom and volumes by 1.6% on average. Its competing phases and elements may have used any of our builds. Put on one zero, their energies agreed within 0.13 meV per atom in nine of ten, but about one magnetic run in fifty ended in another state."}, "notes": ["The values with spin–orbit coupling rest on a further run, with no atom moved. All the others leave it out.", "The hull is built from a list of measured and predicted phases of these elements, in the same method. Most of those were relaxed by a learned potential and then loosely by DFT, which in a few left the potential's cell as it was.", "In our tests the cohesive energies of 22 transition metals missed by 0.4 eV per atom on average, and a compound carries its elements' errors in proportion.", "The formation energy leaves out zero-point energy, which matters with so much hydrogen.", "A label such as Au1 counts that element's sites, in the structure's order.", "The formation energy is relative to bcc Rb, fcc Au and H₂ molecules.", "Our list of phases has no other structure of this formula, so none was compared.", "The gap in r²SCAN is typically 20 to 30% too narrow, by our tests."], "structure": {"cell": {"a": 6.092, "c": 8.739}, "sites": [["Rb", "4d", 0, 0.5, 0.25], ["Au", "2a", 0, 0, 0], ["Au", "2b", 0, 0, 0.5], ["H", "4e", 0, 0, 0.1891], ["H", "8h", 0.309, 0.309, 0]], "relaxed_in": "r²SCAN", "before_relaxation": {"source": "a calculated one, made by putting other elements into a structure from the Materials Project or the Crystallography Open Database and relaxing it with the learned potential PET-OMat", "space_group": "Immm", "cell": {"a": 6.115, "b": 6.297, "c": 8.909}, "sites": [["Rb", "4i", 0, 0, 0.2485], ["Au", "2b", 0, 0.5, 0.5], ["Au", "2d", 0.5, 0, 0.5], ["H", "4j", 0.5, 0, 0.1869], ["H", "8n", 0.1913, 0.3138, 0]]}}, "values": {"formation_energy_eV_per_atom": -0.244, "energy_above_hull_meV_per_atom": 4, "cohesive_energy_eV_per_atom": 2.48, "band_gap_eV": 2.65, "gap_is_direct": false, "least_direct_gap_eV": 2.66, "density_g_per_cm3": 5.85, "volume_Å3_per_atom": 16.21, "magnetic_order": "none", "formation_energy_with_spin_orbit_eV_per_atom": -0.252, "band_gap_with_spin_orbit_eV": 2.58, "least_direct_gap_with_spin_orbit_eV": 2.6, "dimensions_of_bonding": 3, "is_polar": false, "nearest_neighbours_Å": {"Au–H": 1.65, "Rb–H": 3.09}, "neighbours": {"Rb": "12 H (4 at 3.09 and 8 at 3.11 Å) [distorted RbH₁₂ cuboctahedron]", "Au1": "2 H at 1.65 Å (180° apart)", "Au2": "4 H at 1.65 Å [AuH₄ square]", "H1": "1 Au at 1.65 Å and 4 Rb at 3.09 Å", "H2": "1 Au at 1.65 Å and 4 Rb at 3.11 Å"}, "shortest_distances_of_other_pairs_Å": {"Rb–Au": 3.75}, "lowest_mixture_of_other_formulas": [{"formula": "RbAuH2", "space_group": "I4/mcm", "share_of_atoms": 0.8, "formation_energy_eV_per_atom": -0.31, "structure_is_from": "our own calculations"}, {"formula": "H2", "share_of_atoms": 0.2}], "energy_above_that_mixture_meV_per_atom": 4}, "notes_on_the_results": {"notes": ["DFT reaches this structure both by itself and after a learned potential has taken the relaxation's first steps. No distortion of lower symmetry was looked for, except any that an order of spins or orbitals brings, so the crystal may be unstable against one.", "The crystal's relaxation began in space group Immm with 10 atoms in the primitive cell, and ended within 0.03 Å of the higher symmetry of space group I4/mmm.", "The relaxed crystal is itself among the listed phases, one from OQMD.", "No moments survive from a start with parallel spins.", "The band gap is indirect, from a point near k = (0.44, 0, 0) to a point near k = (0.49, 0, 0). The least direct gap lies at a point near k = (0.46, 0, 0). Here k is in the reciprocal axes of the conventional cell."]}, "run_times": {"relaxation_and_ground_state": ["The learned potential PET-MAD, first guess at the structure, which DFT may not use (10 atoms): 11 s on 4 vCPUs (Intel Xeon).", "r²SCAN single point, 3 runs (10 atoms): from 6 s (48 k-points) to 10 s (4×4×4 k-mesh, spin-polarised) on 4 vCPUs (Intel Xeon), summing to 26 s.", "r²SCAN relaxation, 2 runs (10 atoms): 11 s (72 k-points, 7 steps) and 11 s (48 k-points, 5 steps) on 4 vCPUs (Intel Xeon).", "r²SCAN relaxation (10 atoms, 6×6×6 k-mesh, 2 steps): 6 s on 16 vCPUs (Intel Xeon).", "r²SCAN single point with band energies, 3 runs (10 atoms, 72 k-points): from 11 s (bands at 51 k-points) to 16 s (bands at 78 k-points) on 4 vCPUs (Intel Xeon), summing to 40 s.", "r²SCAN+SOC single point with band energies (10 atoms, 48 k-points, bands at 13 k-points): 8 s on 16 vCPUs (Intel Xeon).", "Together these used 10 vCPU-minutes."]}}